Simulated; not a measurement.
{"step": "CH3C(O)CC(CH3)O* + O* → CH3C(O)CC(CH2)O* + OH*", "face": "Ir(211)", "about": "Part of a network of reactions for the thermal atomic layer deposition of Ir on itself. The slab was cut from the crystal at rev-vdW-DF2's lattice (a = 3.859 Å), and is 8.5 Å thick, with its lowest 50% of atoms held. It has (111) terraces three atoms wide, between (100) steps. In rev-vdW-DF2's tests of this slab with Cl, CO and an adatom, a finer k-mesh than the energies' moved an energy of adsorption by up to 0.008 eV (0.4%), a wider cell (where the site was the same) by 0.009 eV (0.5%), and more held layers by 0.02 eV (1.2%), where the percentages are of those energies' mean size.", "method": "Plane-wave PAW DFT in our DFT code. rev-vdW-DF2 made the structures and vibrations, from starts that learned potentials proposed, and r²SCAN+rVV10, optB88-vdW and RPBE are single points on those structures. optB88-vdW is close kin to rev-vdW-DF2, so their agreement shows little, and RPBE has no dispersion, so it binds large fragments too weakly. A star marks what is adsorbed. Each fragment is alone in its cell on a clean face, where a film that grows is crowded and rough. Energies are electronic, with no zero-point energy unless they say so. The slab is Ir72, with its lowest 36 atoms held, in a cell of 1.09 nm² by 27.5 Å, with a dipole correction. Its k-mesh is 2×2 shifted for structures and 3×3 shifted for energies, which are extrapolated from a Gaussian smearing of 0.2 eV. Each energy had a search for lower electronic states. rev-vdW-DF2's also tested for a magnet, and the other methods have spin only where it found one. Wavenumbers are with the slab held still, so by the reduced mass the stretch of a bond to one of its atoms is too low, by up to about half where that atom is much the lighter. Reactants and products are each at their lowest found, and apart, from runs that aren't among those timed here. Atoms count as bonded within 1.22 times the sum of their covalent radii plus 0.1 Å, and hollows of different stacking aren't told apart.", "search": "The learned potential PET-MAD began 18 scans and 40 guesses with the bonds half made, and refined the lowest, which it also tried at 24 other places. Another learned potential climbed from 32 copies of the lowest tops. DFT tried 1 of the lowest paths, and a lower one may exist. Moves between sites and conformers are taken to be faster than the step. One calculator jumped between all these structures, which is the likely cause of any warning on its trajectory's energy.", "known_errors": ["Against 15 barriers of small molecules on Ru, Rh, Ir and NiAl, derived from measurements (three are those of functionals that match molecular beams, one of them RPBE), the mean absolute error was 0.41 eV (46% of the mean size) in rev-vdW-DF2, 0.50 (55%) in r²SCAN+rVV10, 0.35 (39%) in optB88-vdW and 0.16 (18%) in RPBE. On average rev-vdW-DF2 put the 7 from the gas 0.56 eV (77%) too low, the 5 splittings on the surface 0.29 eV (31%) too low and the 3 recombinations 0.28 eV (22%) too high. In rev-vdW-DF2, 29 differences between them of over 0.2 eV (0.87 on average) were 58% off, and 86% had the right sign. So rev-vdW-DF2 missed our pass mark (0.2 eV and 25%, with differences under 50% off and 85% right in sign). RPBE met it. Trends between faces are barely tested. No measured case had a halogen, a precursor or a large ligand, or was on Mo or a silicide.", "A random 162 steps were searched again on PET-MAD alone, about three times as hard and from another seed. In rev-vdW-DF2 its top was over 0.1 eV lower (about 14% of a typical barrier) in 24, and that much higher in 11. Only 10 of the lower ones were converged saddles that lead to the products, and those were at most 0.5 eV lower.", "As a test of the program alone, VASP made r²SCAN+rVV10 single points on the same structures for 1099 steps of smaller fragments without spin. Its barriers differed from our DFT code's by a mean 0.004 eV (0.6% of their mean size), and by at most 0.03."], "outcome": "The top is a saddle that was converged on DFT's forces, with a negative curvature along its mode. DFT relaxations from its two sides gave the structures before and after it. Those could stop at 0.05 eV/Å, so either may be a shelf and no true minimum.", "top_above_the_reactants_eV": {"rev-vdW-DF2": 1.48, "r²SCAN+rVV10": 1.5, "optB88-vdW": 1.53, "RPBE": 1.92, "range": "0.44 eV, 27% of their mean size (0.05 eV without RPBE)"}, "reaction_energy_eV": {"rev-vdW-DF2": 0.17, "r²SCAN+rVV10": -0.01, "optB88-vdW": 0.28, "RPBE": 0.89, "range": "0.90 eV, 267% of their mean size (0.29 eV without RPBE)", "signs": "too near zero to tell"}, "rates": {"about": "By transition-state theory, at kT/h over the highest in free energy of the top and the two sides, with no tunnelling, diffusion or count of equivalent paths. Where two fragments meet, a constant is per site, and is to be multiplied by both coverages. The adsorbate's atoms vibrate harmonically on a rigid slab, with imaginary modes and those under 50 cm⁻¹ raised to that, which understates the entropy of what is loosely bound.", "°C": [200, 300, 400], "forward": {"rev-vdW-DF2_zero_point_change_to_the_top_eV": -0.16, "rev-vdW-DF2_prefactor_over_the_top_at_300_°C_per_s": "1.1e+12", "log10_rate_constant_per_s": {"rev-vdW-DF2": [-2.0, 0.4, 2.2], "r²SCAN+rVV10": [-2.3, 0.2, 2.0], "optB88-vdW": [-2.6, 0.0, 1.8], "RPBE": [-6.7, -3.4, -1.1], "range": [4.7, 3.8, 3.3], "range_without_RPBE": [0.6, 0.4, 0.4]}}, "backward": {"rev-vdW-DF2_zero_point_change_to_the_top_eV": -0.12, "rev-vdW-DF2_prefactor_over_the_top_at_300_°C_per_s": "3.1e+12", "log10_rate_constant_per_s": {"rev-vdW-DF2": [-0.2, 2.0, 3.6], "r²SCAN+rVV10": [-2.4, 0.2, 2.1], "optB88-vdW": [0.4, 2.5, 4.0], "RPBE": [2.8, 4.5, 5.7], "range": [5.2, 4.3, 3.6], "range_without_RPBE": [2.8, 2.3, 1.9]}}}, "in_rev-vdW-DF2": {"apart": {"CH3C(O)CC(CH3)O*": "O to 1 Ir (×2); C to 1 Ir", "O*": "O to 2 Ir", "CH3C(O)CC(CH2)O*": "C to 1 Ir; O to 1 Ir (×2); C to 2 Ir", "OH*": "O to 2 Ir"}, "along_the_path": {"before": {"eV_against_the_top_on_the_structures_mesh": -0.96, "parting_C1–H3_Å": 1.1, "forming_H3–O14_Å": 2.39, "bonded": "O to 1 Ir (×2); C to 2 Ir; O to 2 Ir"}, "top": {"eV_against_the_top_on_the_structures_mesh": 0.0, "parting_C1–H3_Å": 1.52, "forming_H3–O14_Å": 1.16, "bonded": "O to 1 Ir (×2); C to 2 Ir; O to 2 Ir"}, "after": {"eV_against_the_top_on_the_structures_mesh": -0.18, "parting_C1–H3_Å": 2.31, "forming_H3–O14_Å": 0.99, "bonded": "O to 1 Ir (×2); C to 2 Ir; O to 2 Ir"}}, "at_the_top": {"bonds_to_the_slab_Å": {"O6–Ir(s)": [2.08], "C7–Ir(s)": [2.11, 2.21], "O13–Ir(s)": [2.04], "O14–Ir(s)": [2.01, 2.06]}, "own_bonds_Å": {"C1–C5": 1.41, "C5–O6": 1.3, "C5–C7": 1.49, "C7–C8": 1.44, "C8–C9": 1.5, "C8–O13": 1.29, "H3–O14": 1.16}, "bader_charge_e": -1.3, "bader_charges_e": {"C1": -0.16, "C5": 0.7, "O6": -1.03, "C7": -0.26, "C8": 0.73, "C9": 0.02, "O13": -1.04, "O14": -0.92}, "work_function_eV": {"clean": 5.53, "with_it": 4.81}, "d_band_centre_of_the_bonded_atoms_when_clean_eV": -2.03, "largest_move_of_a_slab_atom_Å": 0.13, "wavenumbers_cm-1": "1138i 62 126 140 148 161 202 218 257 277 284 317 385 439 480 533 539 590 639 654 689 850 965 985 989 1002 1009 1132 1226 1264 1313 1339 1346 1363 1414 1431 1465 2951 3013 3018 3064 3110", "structure_Å": "C1 0.00 0.00 2.61; H2 0.16 -0.98 3.06; H3 -1.19 -0.49 1.80; H4 -0.52 0.74 3.23; C5 1.03 0.46 1.76; O6 1.87 -0.39 1.24; C7 1.11 1.88 1.32; C8 1.01 2.91 2.31; C9 1.37 2.70 3.75; H10 1.87 1.74 3.92; H11 0.46 2.74 4.37; H12 2.02 3.53 4.08; O13 0.65 4.12 2.02; O14 -2.07 -1.14 1.40; Ir(s) 2.46 0.12 -0.68; Ir(s) 0.29 1.94 -0.62; Ir(s) 2.75 2.65 0.07; Ir(s) 0.62 4.54 0.03; Ir(s) -1.43 -2.49 0.06; Ir(s) -3.58 -0.68 0.08"}}, "run_times": ["a search for a fragment's poses with the learned potential PET-MAD (85 atoms): 923 s on 16 vCPUs (AMD EPYC).", "a search for a step's saddles with the learned potential PET-MAD (86 atoms): 1,800 s on 16 vCPUs (AMD EPYC).", "rev-vdW-DF2 search for a saddle and its ends in our DFT code, with the learned potential PET-MAD choosing the steps (86 atoms): 420 s on 16 vCPUs (AMD EPYC).", "rev-vdW-DF2 relaxation of a slab in our DFT code (72 atoms): 37 s on 16 vCPUs (AMD EPYC).", "rev-vdW-DF2 single point on a slab in our DFT code, with a search for lower electronic states, 3 runs (72 to 86 atoms): 43 to 1,259 s each on 16 vCPUs (AMD EPYC, Intel Xeon).", "r²SCAN+rVV10 single point on a slab in our DFT code, with a search for lower electronic states, 2 runs (72 to 86 atoms): 302 to 422 s each on 16 vCPUs (AMD EPYC).", "optB88-vdW single point on a slab in our DFT code, with a search for lower electronic states, 2 runs (72 to 86 atoms): 76 to 90 s each on 16 vCPUs (AMD EPYC).", "RPBE single point on a slab in our DFT code, with a search for lower electronic states, 2 runs (72 to 86 atoms): 53 to 63 s each on 16 vCPUs (AMD EPYC).", "searches for saddles and their ends with a learned potential, and not DFT (86 atoms): 25 s on one shared H100.", "rev-vdW-DF2 force constants of an adsorbate by finite differences in our DFT code, 3 runs (86 atoms): 541 to 671 s each on 16 vCPUs (AMD EPYC)."]}